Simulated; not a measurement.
{"formula": "SrGa2As2O7", "space_group": "R32", "property": "lattice thermal conductivity", "of": {"temperature_K": 300}, "method": {"name": "the phonons' Boltzmann equation with three-phonon, four-phonon and isotope scattering, and wave-like tunnelling between branches, on forces from r²SCAN", "program": "The DFT code, phono3py 4.13 and FourPhonon 1.3, with our own scripts for the force constants", "known_error": "In our tests near 300 K, some in PBEsol, crystals that were too anharmonic for this method or had imaginary modes came out at 0.3 to 4 times the measured value."}, "notes": ["The crystal is taken as perfectly ordered, and any mixing of its elements on one kind of site, as in a solid solution, would usually lower the conductivity, and greatly if their masses differ widely.", "An element's sites are numbered in the order in which the structure lists them.", "Wavevectors q are in the reciprocal axes of the conventional cell.", "The remaining notes are on the crystal's structure and ground state.", "The gap in r²SCAN is typically 20 to 30% too narrow, by our tests."], "caution": "Some of these results are doubtful; see the notes after them.", "values": {"conductivity_W_per_m_K": null}, "structure": {"cell": {"a": 5.26, "c": 24.33}, "sites": [["Sr", "3a", 0, 0, 0], ["Ga", "6c", 0, 0, 0.4275], ["As", "6c", 0, 0, 0.231], ["O", "3b", 0, 0, 0.5], ["O", "18f", 0.0209, 0.4006, 0.9353]], "relaxed_in": "r²SCAN", "starting_structure": "a calculated one from the Open Quantum Materials Database"}, "ground_state": {"method": "r²SCAN", "program": "dft", "energy_above_hull_meV_per_atom": 10, "magnetic_order": "none"}, "notes_on_the_results": {"notes": ["The conductivity isn't settled, since the calculation gives its phonons a mean width of 26.6% of their frequencies, counting none as over 100%, which is too wide for the method, whose limit is 8%. That width may be the method's error, since the crystal has stiff bonds, with phonons up to 984 cm⁻¹, and where such bonds swing, as in a molecular ion, this method can overstate four-phonon scattering. Without four-phonon scattering, whose calculated rates are unsure once they are so high, the mean width would be 3.8%. The fitted force constants give no imaginary phonon.", "The solution itself came to 0.70 W/(m K), as a mean over directions. That and the figures below may be far off, and count as no values. In our tests, crystals that were too anharmonic mostly came out at 0.4 to 0.9 times their measured conductivities, but CuI at 4 times. The force constants were fitted to the forces in 118 randomly displaced supercells, with Born charges found by perturbation theory with r²SCAN.", "By direction, the solution came to 0.75 W/(m K) in the plane of a and b, and 0.61 along c.", "The heat capacity is 1.96 MJ/(m³ K). In displacements as large as classical thermal motion's, the cubic forces are 16% of the harmonic ones. The strongest bonds set that figure, which says little of a loosely held atom. Over all the modes, most of which carry little heat, the phonons' widths are on average 26.6% of their frequencies, and would be 3.8% without four-phonon scattering. Four-phonon collisions make 49% of the scattering of those that carry the heat.", "Half of the heat is carried by phonons below 158 cm⁻¹, and nine tenths below 689, in a spectrum that reaches 984 and whose widest gap runs from 330 to 532. Half is carried by free paths of over 0.74 nm, in modes that hold 4.1% of the heat capacity. Half is carried by phonons that are faster than 2.0 km/s, and half by those that live longer than 0.47 ps. These medians follow whichever modes still carry the heat, so more scattering can raise them.", "By frequency, in steps of 100 cm⁻¹ from zero, the shares of the heat are 38, 17, 17, 2, 0, 6, 12 and 8%. By branch, counted from the lowest at each wavevector, the first 6 carry 11, 12, 7, 3, 3 and 3%, and the other 30 together 62%.", "These are the 8 modes with the largest shares of the heat on this mesh of 729 wavevectors, each with its number of equivalent wavevectors, its frequency, speed and lifetime, and their joint share: branch 2 at q = (0, 1/9, 1/3), ×6, 25 cm⁻¹, 2.6 km/s, 6.1 ps, 5.2%; branch 3 at q = (0, 0, 1/3), ×2, 22 cm⁻¹, 4.7 km/s, 4.9 ps, 2.8%; branch 1 at q = (0, 1/9, 1/3), ×6, 24 cm⁻¹, 2.8 km/s, 1.9 ps, 1.9%; branch 1 at q = (1/9, 0, 0), ×6, 15 cm⁻¹, 2.0 km/s, 3.0 ps, 1.8%; branch 3 at q = (0, 1/9, 1/3), ×6, 44 cm⁻¹, 4.7 km/s, 0.54 ps, 1.5%; branch 3 at q = (1/9, 0, 0), ×6, 44 cm⁻¹, 5.1 km/s, 0.38 ps, 1.5%; branch 2 at q = (1/9, 0, 0), ×6, 21 cm⁻¹, 2.6 km/s, 1.2 ps, 1.2%; branch 33 at q = (0, 1/9, 1/3), ×6, 718 cm⁻¹, 8.1 km/s, 0.51 ps, 1.1%. The modes nearest Γ also stand for the longer waves that the mesh misses, so their shares, and those of the lowest frequencies, depend on the mesh. The four-phonon rates are sampled at random, so the lifetime and share of a mode that is scattered mostly that way can be far off.", "It would be 159% higher without four-phonon scattering, the same with one isotope of each element, and the same by relaxation times. The rise without four-phonon scattering is more than those collisions' share suggests, partly since it rests on modes with little other scattering, which are sampled coarsely. Tunnelling between modes gives 66% of it, or 0.46 W/(m K), which is left out of the shares of the heat above. Our own correction for the longest sound waves, which phono3py's mesh samples poorly, gives 2% of the conductivity. In grains of 100 nm, whose walls scatter every phonon, it is 0.70 W/(m K), or 100% as much. That includes 0.46 W/(m K) of tunnelling, which was calculated again with the walls' scattering added to the modes' widths. Of the heat in those grains, tunnelling aside, half is carried below 160 cm⁻¹ and nine tenths below 689, and the lowest three branches carry 27%. With tunnelling, the conductivity within such a grain is 0.75 W/(m K) along a, 0.75 along b and 0.60 along c. Tunnelling isn't calculated again for the mean values without four-phonon scattering and with one isotope of each element, but is held at 0.46 W/(m K).", "By the fitted force constants, the lowest optical mode at Γ is 45 cm⁻¹, moving the atoms mostly perpendicular to c, with 46% of its kinetic energy on O (33% on O2 and 13% on O1), 29% on As and 25% on Ga; and the lowest mode of the waves that double the cell, at q = (0, 0, 3/2), is 25 cm⁻¹, moving the atoms mostly perpendicular to c, with 40% of its kinetic energy on As, 24% on O (23% on O2), 22% on Ga and 13% on Sr. Under 40 cm⁻¹ the fit can be off by tens of cm⁻¹, and can hide a weak instability. A mode can be low because its atoms are heavy, so these shares needn't show which atom is held most loosely.", "At 300 K its phonons are strongly damped. Heat then also shifts their frequencies, which is left out, and can change the value by a third or more. The widths and the four-phonon share may be too high, and the conductivity too low, since the crystal has stiff bonds, with phonons up to 984 cm⁻¹, and where such bonds swing, as in a molecular ion, this method can overstate four-phonon scattering.", "A separate calculation of its harmonic spectrum, by frozen waves, found no imaginary mode at its own wavevectors."]}, "run_times": {"this_property": ["Drawing of randomly displaced supercells: 1 s on 4 vCPUs (Intel Xeon).", "r²SCAN single point, 62 runs: from 11 s (60 atoms, 4 k-points) to 54 s (36 atoms, 2×2×2 k-mesh) on 4 vCPUs, summing to 19 min.", "r²SCAN single point, 60 runs: from 6 s (48 atoms, 2×2×2 k-mesh) to 24 s (60 atoms, 6 k-points) on 16 vCPUs, summing to 11 min.", "r²SCAN DFPT permittivity and Born charges with their ground state (12 atoms, 49 k-points, further k-points of its own for the field's response): 23 s on 4 vCPUs (Intel Xeon 6975P-C).", "phono3py and FourPhonon, phonon Boltzmann transport with three-phonon scattering and randomly sampled four-phonon processes, after a fit of force constants to given forces (12 atoms, 729 three-phonon q-points): 3.6 min on 16 vCPUs (AMD EPYC).", "Together these used 5.2 vCPU-hours."]}}